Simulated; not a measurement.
{"formula": "Rb2PbUTe4", "space_group": "P2/m", "property": "magnetic ground state among collinear orders", "method": {"name": "r²SCAN+rVV10", "program": "dft", "known_error": "On compounds of Ce, Yb and the actinides in our tests, it told rightly whether a magnet has a net moment or is an antiferromagnet in 29 of 41, and gave moments to 30 of 43 that have no magnetic order. Its competing phases and elements may have used any of our builds. Put on one zero, their energies agreed within 0.13 meV per atom in nine of ten, but about one magnetic run in fifty ended in another state."}, "notes": ["The moments are spins alone, and a site's is that within a sphere whose radius is about 0.4 of its atom's shortest bond.", "A label such as Te1 counts that element's sites, in the structure's order.", "The values with spin–orbit coupling rest on a further run, with no atom moved and the spins started along c. All the others leave it out. A small change in an actinide's spin doesn't show that the coupling matters little.", "A partly filled 5f shell has several states in r²SCAN, and a calculation can end in one that is up to 0.1 eV per atom above the lowest, with another gap and another ranking of the magnetic orders.", "The moments on uranium are the spins alone, without the orbital moment, which opposes the spin and is usually as large or larger. The real moments on uranium, and their order, may be quite different, or they may vanish.", "With moments on an open 5f shell, the gap in r²SCAN+rVV10 was typically one to two thirds of HSE06's in our tests, both without spin–orbit coupling, which may narrow them.", "With spin–orbit coupling a gap in r²SCAN+rVV10 is usually too narrow, so it needn't be nearer the real one than the gap without."], "caution": "Some of these results are doubtful; see the notes after them.", "values": {"magnetic_order": "antiferromagnetic", "kind_of_order_is_decided_in_this_method": false, "net_moment_μB_per_formula_unit": 0.0, "site_moments_μB": {"U": [2.17, -2.17], "Te1": [0.06, -0.06], "Te2": [0.05, -0.05]}, "with_spin_orbit": {"sizes_of_spin_moments_μB": {"U": 2.04}}, "without_it_on_the_same_k_points": {"sizes_of_spin_moments_μB": {"U": 2.17}}, "list_of_orders": [{"order": "the ground state's order (spins opposed in none of the U–U pairs at 4.63 Å, all at 8.04 Å and all at 8.73 Å)", "energy_meV_per_magnetic_atom": -0.9}, {"order": "spins opposed in none of the U–U pairs at 4.63 Å, all at 8.04 Å and none at 8.73 Å", "energy_meV_per_magnetic_atom": -0.5}, {"order": "spins opposed in none of the U–U pairs at 4.63 Å, none at 8.04 Å and all at 8.73 Å", "energy_meV_per_magnetic_atom": -0.1}, {"order": "parallel spins", "energy_meV_per_magnetic_atom": 0}, {"order": "spins opposed in all of the U–U pairs at 4.63 Å, none at 8.04 Å and all at 8.73 Å", "energy_meV_per_magnetic_atom": 4.6}]}, "structure": {"cell": {"a": 8.045, "b": 4.627, "c": 8.735, "beta": 107.33}, "sites": [["Rb", "1a", 0, 0, 0], ["Rb", "1e", 0.5, 0.5, 0], ["Pb", "1f", 0, 0.5, 0.5], ["U", "1g", 0.5, 0, 0.5], ["Te", "2m", 0.2545, 0, 0.7048], ["Te", "2n", 0.2784, 0.5, 0.2975]], "relaxed_in": "r²SCAN+rVV10", "starting_structure": "a calculated one from the Alexandria database"}, "ground_state": {"method": "r²SCAN+rVV10", "program": "dft", "energy_above_hull_meV_per_atom": 0}, "notes_on_the_results": {"notes": ["By their coarse meshes of k-points, the list's energies can be several meV off.", "The magnetic order is undecided, since the lowest states are too close to rank with confidence. One of them has a net moment of 2.0 μB per formula unit, and the values are for another. Spins are parallel out to 4.63 Å, and opposed in all of the U–U pairs at 8.04 Å and in all at 8.73 Å. The spins form alternating (1 0 −1) layers, 6.7 Å apart.", "This is the lowest state found from ten collinear starts. The list's distances and energies, per U, are from rougher runs with fewer k-points, on the structure relaxed from parallel spins. With the full k-points, and relaxed only where that promised a gain, this state lies 0.8 meV per U below parallel spins. Relaxing this order promised next to no gain, so its structure is the one to which the parallel start relaxed. In the rougher runs, an opposed order at −0.9 meV per U has a gap in r²SCAN+rVV10 that is 0.07 eV wider than parallel spins'. The list leaves out further states, from +4.6 up."]}}